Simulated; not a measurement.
{"series": "A free film of a compound in the phase polar orthorhombic (Pca2₁) with (111) faces, 5 layers of cations thick, at its crystal's own lattice, with 3 × (NH3 taken up) on each face of the cell", "what_changes": "the compound", "about": "These values are gathered from the members' own records, and the series may have further members that aren't given here. A pair of members is compared in the methods that have both. The methods disagree on it if two put it in opposite orders, each by more than any stated margin, and it's otherwise too close to tell if one is within that margin. Signs are counted likewise. A percentage is null where the mean size is within the margin. Agreement between methods doesn't show that they're right.", "quantities": [{"quantity": "the film's energy over the compound's usual crystal, against free NH3 at 0 K, in meV per cation", "methods_and_checks": ["Single points, in VASP unless another code is named, on r²SCAN+rVV10 structures that the learned potential PET-MAD searched, at 0 K with static nuclei. One-shot HSE06 is HSE06's energy and levels on r²SCAN+rVV10's orbitals, without self-consistency. r²SCAN+rVV10's adsorption energies of water, with no vibrations, against 10 heats measured on oxides' powders: 39% off on average (our mark is 25%), and 10 are too large in size; the changes between them are 59% off (mark 50%), and 26 of 33 go the right way. This missed our marks. r²SCAN+rVV10's adsorption energies of water and ammonia, with no vibrations, against 6 from thermal desorption off single faces of TiO2 and MgO: 24% off on average (our mark is 25%), and 5 are too large in size; the changes between them are 40% off (mark 50%), and 6 of 6 go the right way. This met our marks. r²SCAN+rVV10's surface energies with water, against 7 measured on powders: 62% off on average (our mark is 25%), and 0 are too large in size; the changes between them are 92% off (mark 50%), and 13 of 17 go the right way. This missed our marks. A search with twice the effort, from another seed, found a lower form, by over 0.02 J/m², in 3 of 34 films with an ending or moved ions that keep their phase. The largest gain was 0.09 J/m², or 8% of their mean surface energy. The records give the forms so found, but a film with no such start may have missed as much."], "members": [{"member": "HfO2", "note": "Its faces have over 11 μC/cm² of uncancelled charge. The first empty level of the film lies so near the vacuum's that it may be a state of the vacuum.", "r²SCAN+rVV10": 198.4, "r²SCAN": 198.5, "PBEsol": 161.1, "LDA": 98.1, "one-shot HSE06": 221.1}, {"member": "ZrO2", "note": "Its faces have over 11 μC/cm² of uncancelled charge. The first empty level of the film lies so near the vacuum's that it may be a state of the vacuum.", "r²SCAN+rVV10": 172.5, "r²SCAN": 172.9, "PBEsol": 143.7, "LDA": 82.7, "one-shot HSE06": 201.1}, {"member": "Hf0.5Zr0.5O2", "note": "Its faces have over 11 μC/cm² of uncancelled charge. The first empty level of the film lies so near the vacuum's that it may be a state of the vacuum.", "r²SCAN+rVV10": 180.4, "r²SCAN": 180.8, "PBEsol": 147.7, "LDA": 85.0, "one-shot HSE06": 207.9}], "agreement": {"margin": 3.0, "all methods": {"on_each_member's_sign": {"agree": 3, "disagree": 0}, "on_each_pair's_order": {"agree": 2, "disagree": 0, "too_close_to_tell": 1}}, "r²SCAN against r²SCAN+rVV10": {"on_each_member's_sign": {"agree": 3, "disagree": 0}, "on_each_pair's_order": {"agree": 3, "disagree": 0}, "mean_difference": 0.3, "mean_absolute_difference_as_percent_of_the_mean_size": 0.2, "mean_absolute_difference_in_changes_between_members_as_percent_of_their_mean_size": 1.2}, "PBEsol against r²SCAN+rVV10": {"on_each_member's_sign": {"agree": 3, "disagree": 0}, "on_each_pair's_order": {"agree": 3, "disagree": 0}, "mean_difference": -32.9, "mean_absolute_difference_as_percent_of_the_mean_size": 17.9, "mean_absolute_difference_in_changes_between_members_as_percent_of_their_mean_size": 32.8}, "LDA against r²SCAN+rVV10": {"on_each_member's_sign": {"agree": 3, "disagree": 0}, "on_each_pair's_order": {"agree": 2, "disagree": 0, "too_close_to_tell": 1}, "mean_difference": -95.2, "mean_absolute_difference_as_percent_of_the_mean_size": 51.8, "mean_absolute_difference_in_changes_between_members_as_percent_of_their_mean_size": 40.5}, "one-shot HSE06 against r²SCAN+rVV10": {"on_each_member's_sign": {"agree": 3, "disagree": 0}, "on_each_pair's_order": {"agree": 3, "disagree": 0}, "mean_difference": 26.3, "mean_absolute_difference_as_percent_of_the_mean_size": 14.3, "mean_absolute_difference_in_changes_between_members_as_percent_of_their_mean_size": 22.8}}}, {"quantity": "the film's gap, in eV", "methods_and_checks": ["Single points, in VASP unless another code is named, on r²SCAN+rVV10 structures that the learned potential PET-MAD searched, at 0 K with static nuclei. One-shot HSE06 is HSE06's energy and levels on r²SCAN+rVV10's orbitals, without self-consistency. The crystals' ionisation energies in HSE06, one-shot or self-consistent, against 9 from photoemission on oxides and GaN: 7% off on average (our mark is 10%), and 3 are too large in size; the changes between them are 71% off (mark 50%), and 24 of 27 go the right way. This missed our marks. A search with twice the effort, from another seed, found a lower form, by over 0.02 J/m², in 3 of 34 films with an ending or moved ions that keep their phase. The largest gain was 0.09 J/m², or 8% of their mean surface energy. The records give the forms so found, but a film with no such start may have missed as much. With hydrogen on the faces, the levels depend on which of several nearly tied arrangements is lowest. In 33 of our first 94 watered films with several forms, those within 0.1 eV of each other differed by over 0.5 eV in the vacuum's step, and by up to 1.9 eV, or 30% of an ionisation energy. One-shot gaps are wider than self-consistent ones by 10% in TiO2, 32% in CeO2, and within 5% of them in our other compounds that had both."], "members": [{"member": "HfO2", "note": "Its faces have over 11 μC/cm² of uncancelled charge. The first empty level of the film lies so near the vacuum's that it may be a state of the vacuum.", "r²SCAN+rVV10": 2.22, "one-shot HSE06": 2.89}, {"member": "ZrO2", "note": "Its faces have over 11 μC/cm² of uncancelled charge. The first empty level of the film lies so near the vacuum's that it may be a state of the vacuum.", "r²SCAN+rVV10": 2.54, "one-shot HSE06": 3.21}, {"member": "Hf0.5Zr0.5O2", "note": "Its faces have over 11 μC/cm² of uncancelled charge. The first empty level of the film lies so near the vacuum's that it may be a state of the vacuum.", "r²SCAN+rVV10": 2.48, "one-shot HSE06": 3.15}], "agreement": {"margin": 0.05, "one-shot HSE06 against r²SCAN+rVV10": {"on_each_member's_sign": {"agree": 3, "disagree": 0}, "on_each_pair's_order": {"agree": 3, "disagree": 0}, "mean_difference": 0.67, "mean_absolute_difference_as_percent_of_the_mean_size": 27.8, "mean_absolute_difference_in_changes_between_members_as_percent_of_their_mean_size": 0.0}}}, {"quantity": "the energy of the change from the bare film, against free NH3 at 0 K, in eV for each (NH3 taken up)", "methods_and_checks": ["Single points, in VASP unless another code is named, on r²SCAN+rVV10 structures that the learned potential PET-MAD searched, at 0 K with static nuclei. One-shot HSE06 is HSE06's energy and levels on r²SCAN+rVV10's orbitals, without self-consistency. r²SCAN+rVV10's adsorption energies of water, with no vibrations, against 10 heats measured on oxides' powders: 39% off on average (our mark is 25%), and 10 are too large in size; the changes between them are 59% off (mark 50%), and 26 of 33 go the right way. This missed our marks. r²SCAN+rVV10's adsorption energies of water and ammonia, with no vibrations, against 6 from thermal desorption off single faces of TiO2 and MgO: 24% off on average (our mark is 25%), and 5 are too large in size; the changes between them are 40% off (mark 50%), and 6 of 6 go the right way. This met our marks. r²SCAN+rVV10's surface energies with water, against 7 measured on powders: 62% off on average (our mark is 25%), and 0 are too large in size; the changes between them are 92% off (mark 50%), and 13 of 17 go the right way. This missed our marks. A search with twice the effort, from another seed, found a lower form, by over 0.02 J/m², in 3 of 34 films with an ending or moved ions that keep their phase. The largest gain was 0.09 J/m², or 8% of their mean surface energy. The records give the forms so found, but a film with no such start may have missed as much."], "members": [{"member": "HfO2", "note": "Its faces have over 11 μC/cm² of uncancelled charge. The first empty level of the film lies so near the vacuum's that it may be a state of the vacuum.", "r²SCAN+rVV10": -1.136, "r²SCAN": -0.947, "PBEsol": -0.992, "LDA": -1.394, "one-shot HSE06": -0.77}, {"member": "ZrO2", "note": "Its faces have over 11 μC/cm² of uncancelled charge. The first empty level of the film lies so near the vacuum's that it may be a state of the vacuum.", "r²SCAN+rVV10": -1.054, "r²SCAN": -0.874, "PBEsol": -0.925, "LDA": -1.318, "one-shot HSE06": -0.723}, {"member": "Hf0.5Zr0.5O2", "note": "Its faces have over 11 μC/cm² of uncancelled charge. The first empty level of the film lies so near the vacuum's that it may be a state of the vacuum.", "r²SCAN+rVV10": -1.097, "r²SCAN": -0.914, "PBEsol": -0.967, "LDA": -1.363, "one-shot HSE06": -0.751}], "agreement": {"margin": 0.03, "all methods": {"on_each_member's_sign": {"agree": 3, "disagree": 0}, "on_each_pair's_order": {"agree": 1, "disagree": 0, "too_close_to_tell": 2}}, "r²SCAN against r²SCAN+rVV10": {"on_each_member's_sign": {"agree": 3, "disagree": 0}, "on_each_pair's_order": {"agree": 3, "disagree": 0}, "mean_difference": 0.184, "mean_absolute_difference_as_percent_of_the_mean_size": 16.8, "mean_absolute_difference_in_changes_between_members_as_percent_of_their_mean_size": 11.0}, "PBEsol against r²SCAN+rVV10": {"on_each_member's_sign": {"agree": 3, "disagree": 0}, "on_each_pair's_order": {"agree": 2, "disagree": 0, "too_close_to_tell": 1}, "mean_difference": 0.134, "mean_absolute_difference_as_percent_of_the_mean_size": 12.3, "mean_absolute_difference_in_changes_between_members_as_percent_of_their_mean_size": 18.3}, "LDA against r²SCAN+rVV10": {"on_each_member's_sign": {"agree": 3, "disagree": 0}, "on_each_pair's_order": {"agree": 3, "disagree": 0}, "mean_difference": -0.263, "mean_absolute_difference_as_percent_of_the_mean_size": 24.0, "mean_absolute_difference_in_changes_between_members_as_percent_of_their_mean_size": 9.8}, "one-shot HSE06 against r²SCAN+rVV10": {"on_each_member's_sign": {"agree": 3, "disagree": 0}, "on_each_pair's_order": {"agree": 1, "disagree": 0, "too_close_to_tell": 2}, "mean_difference": 0.348, "mean_absolute_difference_as_percent_of_the_mean_size": 31.7, "mean_absolute_difference_in_changes_between_members_as_percent_of_their_mean_size": 42.7}}}, {"quantity": "the vacuum's level beside the polarisation's negative face, over that beside its positive one, in eV", "methods_and_checks": ["Single points, in VASP unless another code is named, on r²SCAN+rVV10 structures that the learned potential PET-MAD searched, at 0 K with static nuclei. One-shot HSE06 is HSE06's energy and levels on r²SCAN+rVV10's orbitals, without self-consistency. It hasn't been checked against measurements. A search with twice the effort, from another seed, found a lower form, by over 0.02 J/m², in 3 of 34 films with an ending or moved ions that keep their phase. The largest gain was 0.09 J/m², or 8% of their mean surface energy. The records give the forms so found, but a film with no such start may have missed as much. With hydrogen on the faces, the levels depend on which of several nearly tied arrangements is lowest. In 33 of our first 94 watered films with several forms, those within 0.1 eV of each other differed by over 0.5 eV in the vacuum's step, and by up to 1.9 eV, or 30% of an ionisation energy."], "members": [{"member": "HfO2", "note": "Its faces have over 11 μC/cm² of uncancelled charge. The first empty level of the film lies so near the vacuum's that it may be a state of the vacuum.", "r²SCAN+rVV10": 1.6, "r²SCAN": 1.6, "PBEsol": 1.43, "LDA": 1.42}, {"member": "ZrO2", "note": "Its faces have over 11 μC/cm² of uncancelled charge. The first empty level of the film lies so near the vacuum's that it may be a state of the vacuum.", "r²SCAN+rVV10": 1.31, "r²SCAN": 1.32, "PBEsol": 1.18, "LDA": 1.19}, {"member": "Hf0.5Zr0.5O2", "note": "Its faces have over 11 μC/cm² of uncancelled charge. The first empty level of the film lies so near the vacuum's that it may be a state of the vacuum.", "r²SCAN+rVV10": 1.34, "r²SCAN": 1.34, "PBEsol": 1.2, "LDA": 1.21}], "agreement": {"margin": 0.05, "all methods": {"on_each_member's_sign": {"agree": 3, "disagree": 0}, "on_each_pair's_order": {"agree": 2, "disagree": 0, "too_close_to_tell": 1}}, "r²SCAN against r²SCAN+rVV10": {"on_each_member's_sign": {"agree": 3, "disagree": 0}, "on_each_pair's_order": {"agree": 2, "disagree": 0, "too_close_to_tell": 1}, "mean_difference": 0.00333, "mean_absolute_difference_as_percent_of_the_mean_size": 0.2, "mean_absolute_difference_in_changes_between_members_as_percent_of_their_mean_size": 3.4}, "PBEsol against r²SCAN+rVV10": {"on_each_member's_sign": {"agree": 3, "disagree": 0}, "on_each_pair's_order": {"agree": 2, "disagree": 0, "too_close_to_tell": 1}, "mean_difference": -0.147, "mean_absolute_difference_as_percent_of_the_mean_size": 10.4, "mean_absolute_difference_in_changes_between_members_as_percent_of_their_mean_size": 13.8}, "LDA against r²SCAN+rVV10": {"on_each_member's_sign": {"agree": 3, "disagree": 0}, "on_each_pair's_order": {"agree": 2, "disagree": 0, "too_close_to_tell": 1}, "mean_difference": -0.143, "mean_absolute_difference_as_percent_of_the_mean_size": 10.1, "mean_absolute_difference_in_changes_between_members_as_percent_of_their_mean_size": 20.7}}}, {"quantity": "the polar shift in the film's middle, as a percentage of the crystal's", "methods_and_checks": ["Single points, in VASP unless another code is named, on r²SCAN+rVV10 structures that the learned potential PET-MAD searched, at 0 K with static nuclei. One-shot HSE06 is HSE06's energy and levels on r²SCAN+rVV10's orbitals, without self-consistency. It hasn't been checked against measurements. A search with twice the effort, from another seed, found a lower form, by over 0.02 J/m², in 3 of 34 films with an ending or moved ions that keep their phase. The largest gain was 0.09 J/m², or 8% of their mean surface energy. The records give the forms so found, but a film with no such start may have missed as much. With hydrogen on the faces, the levels depend on which of several nearly tied arrangements is lowest. In 33 of our first 94 watered films with several forms, those within 0.1 eV of each other differed by over 0.5 eV in the vacuum's step, and by up to 1.9 eV, or 30% of an ionisation energy."], "members": [{"member": "HfO2", "note": "Its faces have over 11 μC/cm² of uncancelled charge. The first empty level of the film lies so near the vacuum's that it may be a state of the vacuum.", "r²SCAN+rVV10": 77.0}, {"member": "ZrO2", "note": "Its faces have over 11 μC/cm² of uncancelled charge. The first empty level of the film lies so near the vacuum's that it may be a state of the vacuum.", "r²SCAN+rVV10": 75.0}, {"member": "Hf0.5Zr0.5O2", "note": "Its faces have over 11 μC/cm² of uncancelled charge. The first empty level of the film lies so near the vacuum's that it may be a state of the vacuum.", "r²SCAN+rVV10": 78.0}]}]}